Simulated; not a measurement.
{"formula": "AsI3F6", "space_group": "P-1", "property": "Bader charges", "method": {"name": "r²SCAN+rVV10, with Bader's analysis of the density", "program": "our DFT code", "known_error": "In our tests on over 100 crystals, our DFT code's and VASP's mean charges of an element differed by 0.01 e in the median, and by about 0.3 e at most, in perchlorates, where our DFT code's match a calculation with all the electrons."}, "notes": ["Sites are numbered by element in the order of the structure's list, and are given only where an element's atoms differ by 0.05 e or more.", "A Bader charge is not an oxidation state: in a salt it's usually smaller, and in an alloy it also counts how the atoms share the space.", "Our own script averages the atoms' charges, and gives any maximum of the density on a bond between two like atoms of a non-metal or metalloid to those atoms.", "The values leave out spin–orbit coupling."], "caution": "The crystal's structure or ground state is in some doubt; see the notes after the results.", "structure": {"cell": {"a": 5.667, "b": 7.933, "c": 10.324, "alpha": 90.88, "beta": 77.01, "gamma": 78.87}, "sites": [["As", "2i", 0.0466, 0.2306, 0.1912], ["I", "2i", 0.2712, 0.2371, 0.5323], ["I", "2i", 0.3155, 0.159, 0.7797], ["I", "2i", 0.405, 0.6268, 0.166], ["F", "2i", 0.0259, 0.0425, 0.2756], ["F", "2i", 0.078, 0.4187, 0.1089], ["F", "2i", 0.1643, 0.8104, 0.8965], ["F", "2i", 0.1845, 0.6539, 0.6835], ["F", "2i", 0.2688, 0.269, 0.2772], ["F", "2i", 0.2873, 0.1135, 0.0681]], "relaxed_in": "r²SCAN+rVV10", "starting_structure": "a measured one from the Crystallography Open Database"}, "values": {"mean_charges_e": {"As": 3.25, "I": 0.32, "F": -0.7}, "charges_of_unlike_sites_e": {"I1": 0.22, "I2": 0.51, "I3": 0.23}, "mean_basin_volumes_Å3": {"As": 5.0, "I": 40.0, "F": 15.2}}, "ground_state": {"method": "r²SCAN+rVV10", "program": "our DFT code", "energy_above_hull_meV_per_atom": 6, "magnetic_order": "none"}, "notes_on_the_results": {"notes": ["The basins leave out 2% of the cell, where the density is under 0.001 electrons per bohr³.", "The remaining notes are on the crystal's structure and ground state.", "Its volume ends 8% smaller than in the measured structure from which it began. The calculation leaves out thermal and zero-point expansion.", "In our tests on crystals of molecules, so narrow a gap in r²SCAN+rVV10 was typically 25 to 40% narrower than HSE06's, which may itself be too narrow."]}, "run_times": {"this_property": ["Our DFT code, r²SCAN+rVV10 single point with Bader charges (20 atoms, 105 k-points): 25 s on 16 vCPUs (AMD EPYC)."]}}